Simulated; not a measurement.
{"formula": "Cs8Au3Br4Cl", "space_group": "R-3m", "property": "orbital make-up of the electronic states", "method": {"name": "r²SCAN+rVV10, with Löwdin's projections of the states", "program": "our DFT code", "known_error": "In our tests on 61 crystals, our DFT code and VASP agreed within 0.05 eV on a centre and 1 point on a share nine times in ten, but another choice of orbitals often changes a share by 10 to 60% of itself, and typically moves a centre by 0.1 eV, or by 0.3 for an early metal's d and 0.7 for a metal's p."}, "notes": ["Our DFT code projects the states on free atoms' orbitals, made orthogonal by Löwdin's method, and our own script averages over energy, so counts and shares are approximate.", "A shell's centre is the mean energy of the middle 80% of its filled states, over all its element's atoms, and its marks are the means around their 10% and 90% points. Its count includes its share of the bonds, so a formally empty shell has one too.", "Energies are from the valence-band top, and states are counted down to −12 eV, or −17 for Cs 5p, Br 4p and Cl 3p. A shell may have gaps between its marks, so its centre is a mean and needn't be a level. Weight in a distant band can pull a mark far out, and the centre too.", "The shares of the highest filled and the lowest empty state are means over any states that are degenerate with them. Those within 0.3 eV can differ, since a flatter band nearby can outweigh that state.", "The empty d shell of Cs isn't projected on, so the other atoms' shares take in part of that weight.", "These states are calculated without spin–orbit coupling, which would split Au 5d, Br 4p and Cs 5p.", "The remaining notes are on the crystal's structure and ground state.", "In our tests on compounds of Rh, Ir, Pd, Pt or Au with oxygen or a halogen, the gap in r²SCAN+rVV10 was typically 30 to 50% narrower than HSE06's, which may itself be too wide."], "caution": "Some of these results are doubtful; see the notes after them.", "structure": {"cell": {"a": 10.102, "c": 24.875}, "sites": [["Cs", "6c", 0, 0, 0.2498], ["Cs", "18h", 0.1642, 0.8358, 0.5816], ["Au", "9d", 0.5, 0, 0.5], ["Br", "3a", 0, 0, 0], ["Br", "9e", 0.5, 0, 0], ["Cl", "3b", 0, 0, 0.5]], "relaxed_in": "r²SCAN+rVV10", "starting_structure": "a calculated one from the Alexandria database"}, "values": {"filled_shells": {"Cs 5p": {"electrons_per_atom": 6.0, "centre_eV": -7.29, "lower_mark_eV": -7.5, "upper_mark_eV": -7.2}, "Au 5d": {"electrons_per_atom": 10.0, "centre_eV": -1.1, "lower_mark_eV": -1.2, "upper_mark_eV": -1.0}, "Br 4p": {"electrons_per_atom": 5.8, "centre_eV": -1.33, "lower_mark_eV": -1.5, "upper_mark_eV": -1.1}, "Cl 3p": {"electrons_per_atom": 5.8, "centre_eV": -1.64, "lower_mark_eV": -1.7, "upper_mark_eV": -1.3}}, "shares_within_0.3_eV_of_the_valence_band_top_percent": {"Br 4p": 6, "the rest": 94}, "shares_within_0.3_eV_of_the_conduction_band_bottom_percent": {"Br 4p": 2, "the rest": 98}, "shares_of_the_highest_filled_state_percent": {"Br 4p": 5, "the rest": 94}, "shares_of_the_lowest_empty_state_percent": {"the rest": 100}}, "ground_state": {"method": "r²SCAN+rVV10", "program": "our DFT code", "energy_above_hull_meV_per_atom": 70, "magnetic_order": "none"}, "notes_on_the_results": {"notes": ["The highest energy at which Cs 5p holds most of the states is −7.14 eV, and the next band begins 5.35 eV above that.", "The rest of the states lies in shells that aren't named, such as most elements' outer s, or in no orbital, as between the atoms. At the valence-band top and conduction-band bottom it is so large that the named shells are a poor description. Most metals' empty p shells aren't projected on, so their neighbours' counts and shares take in part of that weight."]}, "run_times": {"this_property": ["Our DFT code, r²SCAN+rVV10 single point with density of states (16 atoms, 3×3×3 k-mesh, 7×7×7 k-mesh for the density of states): 94 s on 16 vCPUs (Intel Xeon)."]}}